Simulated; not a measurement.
{"material": "amorphous Sr₀.₉La₀.₁O₀.₉N₀.₁ on GaN", "family": "amorphous insulators on GaN and silicon carbide", "design": {"channel": "GaN", "host": "Sr", "guest": "La", "share": 0.1, "nitrogen": 0.1}, "what": "one periodic stack of amorphous Sr₀.₉La₀.₁O₀.₉N₀.₁ and GaN(0001), with two interfaces", "formula": "Ga120La5Sr48H18N127O54", "method": "Quenched from the melt with the learned potential PET-MAD, and partly relaxed in r²SCAN with the channel's inner planes held. The barriers use this stack's line-up, HSE06 edges for the channel, and dielectric-dependent PBE0 edges for the vibrating glass. The channel is two mirrored halves, whose backs are capped with hydrogen and face each other across a gap.", "check_against_measurements": {"summary": "Barriers for holes were compared with 18 photoemission values from three groups, mostly of simple oxides on GaN. A change of insulator within one group's values was 0.63 eV off, against 1.03 eV for predicting no change, but among the metal oxides alone it was hardly better than predicting no change. Barriers for electrons failed the same check (1.6 eV off, no better than no change), and oxynitrides, the interface's own dipole and the other properties are unchecked.", "properties": {"barrier for holes": {"bar": "missed, with an error in a change of 0.63 eV, where 0.5 was allowed and predicting no change gives 1.03", "least_change_taken_as_resolved": "0.65 eV"}}, "failed": {"barrier for electrons": "an error in a change of 1.63 eV, against a bar of 0.50 and 1.60 for predicting no change"}}, "caveats": ["By our own rule, a cell is partly crystallised if its cations' strongest Bragg peak is over half a perfect crystal's. Glassy ones have 0.15 to 0.4 of it, and some lie between.", "The hybrid's gaps of these glasses can miss those of real films by about 2 eV either way. Silica's is 9.9 eV against a measured 8.9 (Afanas'ev and Stesmans, 2000), and MgO's barriers on GaN are 2.3 eV for holes and 0.1 for electrons, against a measured 1.2 and 2.8 (Supardan and colleagues, 2019)."], "caution": "Some of these results are doubtful; see the notes after them.", "quench_ps": 13.8, "partly_crystallised": false, "strongest_bragg_peak_of_the_cations": 0.374, "barriers_ev": {"electrons": 0.026, "holes": -0.744}, "r2scan_gap_at_one_k_point_ev": 1.029, "largest_force_left_ev_angstrom": 0.088, "structure_from_learned_potential": {"lattice_angstrom": [[9.567, 5.524, 0.0], [-9.567, 5.524, 0.0], [0.0, 0.0, 52.785]], "sites_fractional": [["Ga", 0.0071, 0.4931, 0.5345], ["Ga", 0.1481, 0.8189, 0.5338], ["Ga", 0.006, 0.0153, 0.5335], ["Ga", 0.1853, 0.3386, 0.5299], ["Ga", 0.341, 0.6851, 0.5335], ["Ga", 0.3398, 0.1573, 0.534], ["Ga", 0.4736, 0.4839, 0.5306], ["Ga", 0.6786, 0.8221, 0.5308], ["Ga", 0.5024, 0.0019, 0.5246], ["Ga", 0.672, 0.3519, 0.5336], ["Ga", 0.8268, 0.6801, 0.5309], ["Ga", 0.8206, 0.1575, 0.5338], ["N", 0.1651, 0.6642, 0.5206], ["N", 0.3251, 0.9856, 0.5196], ["N", 0.1787, 0.1681, 0.5195], ["N", 0.3302, 0.5161, 0.5176], ["N", 0.5154, 0.8391, 0.5192], ["N", 0.4975, 0.3294, 0.5202], ["N", 0.6487, 0.6467, 0.5177], ["N", 0.8334, 0.9998, 0.52], ["N", 0.6663, 0.1783, 0.5196], ["N", 0.8445, 0.5122, 0.5213], ["N", 0.9972, 0.8431, 0.5197], ["N", 0.9996, 0.3217, 0.5212], ["Ga", 0.1663, 0.666, 0.4834], ["Ga", 0.3296, 0.9982, 0.4822], ["Ga", 0.168, 0.166, 0.4826], ["Ga", 0.3332, 0.5026, 0.4815], ["Ga", 0.5013, 0.8313, 0.4818], ["Ga", 0.4999, 0.3324, 0.4829], ["Ga", 0.6644, 0.6637, 0.4814], ["Ga", 0.8341, 0.0006, 0.4828], ["Ga", 0.6691, 0.1706, 0.482], ["Ga", 0.8359, 0.5021, 0.4835], ["Ga", 0.0002, 0.8352, 0.4828], ["Ga", 1.0, 0.332, 0.4834], ["N", 0.0, 0.5, 0.4702], ["N", 0.1667, 0.8333, 0.4702], ["N", 0.0, 0.0, 0.4702], ["N", 0.1667, 0.3333, 0.4702], ["N", 0.3333, 0.6667, 0.4702], ["N", 0.3333, 0.1667, 0.4702], ["N", 0.5, 0.5, 0.4702], ["N", 0.6667, 0.8333, 0.4702], ["N", 0.5, 0.0, 0.4702], ["N", 0.6667, 0.3333, 0.4702], ["N", 0.8333, 0.6667, 0.4702], ["N", 0.8333, 0.1667, 0.4702], ["Ga", 0.0, 0.5, 0.4331], ["Ga", 0.1667, 0.8333, 0.4331], ["Ga", 0.0, 0.0, 0.4331], ["Ga", 0.1667, 0.3333, 0.4331], ["Ga", 0.3333, 0.6667, 0.4331], ["Ga", 0.3333, 0.1667, 0.4331], ["Ga", 0.5, 0.5, 0.4331], ["Ga", 0.6667, 0.8333, 0.4331], ["Ga", 0.5, 0.0, 0.4331], ["Ga", 0.6667, 0.3333, 0.4331], ["Ga", 0.8333, 0.6667, 0.4331], ["Ga", 0.8333, 0.1667, 0.4331], ["N", 0.1667, 0.6667, 0.421], ["N", 0.3333, 1.0, 0.421], ["N", 0.1667, 0.1667, 0.421], ["N", 0.3333, 0.5, 0.421], ["N", 0.5, 0.8333, 0.421], ["N", 0.5, 0.3333, 0.421], ["N", 0.6667, 0.6667, 0.421], ["N", 0.8333, 1.0, 0.421], ["N", 0.6667, 0.1667, 0.421], ["N", 0.8333, 0.5, 0.421], ["N", 0.0, 0.8333, 0.421], ["N", 1.0, 0.3333, 0.421], ["Ga", 0.1667, 0.6667, 0.3839], ["Ga", 0.3333, 1.0, 0.3839], ["Ga", 0.1667, 0.1667, 0.3839], ["Ga", 0.3333, 0.5, 0.3839], ["Ga", 0.5, 0.8333, 0.3839], ["Ga", 0.5, 0.3333, 0.3839], ["Ga", 0.6667, 0.6667, 0.3839], ["Ga", 0.8333, 1.0, 0.3839], ["Ga", 0.6667, 0.1667, 0.3839], ["Ga", 0.8333, 0.5, 0.3839], ["Ga", 0.0, 0.8333, 0.3839], ["Ga", 1.0, 0.3333, 0.3839], ["N", 0.0, 0.5, 0.3718], ["N", 0.1667, 0.8333, 0.3718], ["N", 0.0, 0.0, 0.3718], ["N", 0.1667, 0.3333, 0.3718], ["N", 0.3333, 0.6667, 0.3718], ["N", 0.3333, 0.1667, 0.3718], ["N", 0.5, 0.5, 0.3718], ["N", 0.6667, 0.8333, 0.3718], ["N", 0.5, 0.0, 0.3718], ["N", 0.6667, 0.3333, 0.3718], ["N", 0.8333, 0.6667, 0.3718], ["N", 0.8333, 0.1667, 0.3718], ["Ga", 0.0, 0.5, 0.3347], ["Ga", 0.1667, 0.8333, 0.3347], ["Ga", 0.0, 0.0, 0.3347], ["Ga", 0.1667, 0.3333, 0.3347], ["Ga", 0.3333, 0.6667, 0.3347], ["Ga", 0.3333, 0.1667, 0.3347], ["Ga", 0.5, 0.5, 0.3347], ["Ga", 0.6667, 0.8333, 0.3347], ["Ga", 0.5, 0.0, 0.3347], ["Ga", 0.6667, 0.3333, 0.3347], ["Ga", 0.8333, 0.6667, 0.3347], ["Ga", 0.8333, 0.1667, 0.3347], ["N", 0.1667, 0.6667, 0.3226], ["N", 0.3333, 1.0, 0.3226], ["N", 0.1667, 0.1667, 0.3226], ["N", 0.3333, 0.5, 0.3226], ["N", 0.5, 0.8333, 0.3226], ["N", 0.5, 0.3333, 0.3226], ["N", 0.6667, 0.6667, 0.3226], ["N", 0.8333, 1.0, 0.3226], ["N", 0.6667, 0.1667, 0.3226], ["N", 0.8333, 0.5, 0.3226], ["N", 0.0, 0.8333, 0.3226], ["N", 1.0, 0.3333, 0.3226], ["H", 0.3333, 1.0, 0.3033], ["H", 0.1667, 0.1667, 0.3033], ["H", 0.3333, 0.5, 0.3033], ["H", 0.5, 0.8333, 0.3033], ["H", 0.6667, 0.6667, 0.3033], ["H", 0.6667, 0.1667, 0.3033], ["H", 0.8333, 0.5, 0.3033], ["H", 0.0, 0.8333, 0.3033], ["H", 1.0, 0.3333, 0.3033], ["Ga", 0.9964, 0.4782, 0.9985], ["Ga", 0.1723, 0.8331, 0.9961], ["Ga", 0.0037, 0.0213, 0.9979], ["Ga", 0.1715, 0.3557, 0.0008], ["Ga", 0.306, 0.6413, 0.9982], ["Ga", 0.3381, 0.1733, 0.0074], ["Ga", 0.5075, 0.4994, 0.9958], ["Ga", 0.6686, 0.8407, 0.9972], ["Ga", 0.4949, 0.9941, 0.0073], ["Ga", 0.6974, 0.3358, 0.9991], ["Ga", 0.8482, 0.6745, 0.9965], ["Ga", 0.834, 0.182, 0.0014], ["N", 0.158, 0.6657, 0.0123], ["N", 0.3308, 0.0013, 0.0128], ["N", 0.1748, 0.182, 0.0118], ["N", 0.3497, 0.504, 0.0128], ["N", 0.4888, 0.8218, 0.0096], ["N", 0.5157, 0.3345, 0.0096], ["N", 0.6738, 0.6721, 0.0085], ["N", 0.8315, 0.0076, 0.0111], ["N", 0.6592, 0.1587, 0.0147], ["N", 0.842, 0.51, 0.0123], ["N", 0.0094, 0.8502, 0.0092], ["N", 0.003, 0.3281, 0.0157], ["Ga", 0.1649, 0.6662, 0.0485], ["Ga", 0.3306, 0.9975, 0.0507], ["Ga", 0.1644, 0.1683, 0.0496], ["Ga", 0.336, 0.5006, 0.0491], ["Ga", 0.4985, 0.8281, 0.0489], ["Ga", 0.5055, 0.3373, 0.0489], ["Ga", 0.6686, 0.6672, 0.0471], ["Ga", 0.833, 0.0009, 0.0484], ["Ga", 0.6675, 0.1676, 0.0509], ["Ga", 0.8362, 0.5032, 0.0487], ["Ga", 0.0013, 0.8351, 0.0472], ["Ga", 0.0006, 0.3339, 0.051], ["N", 0.0, 0.5, 0.0613], ["N", 0.1667, 0.8333, 0.0613], ["N", 0.0, 0.0, 0.0613], ["N", 0.1667, 0.3333, 0.0613], ["N", 0.3333, 0.6667, 0.0613], ["N", 0.3333, 0.1667, 0.0613], ["N", 0.5, 0.5, 0.0613], ["N", 0.6667, 0.8333, 0.0613], ["N", 0.5, 0.0, 0.0613], ["N", 0.6667, 0.3333, 0.0613], ["N", 0.8333, 0.6667, 0.0613], ["N", 0.8333, 0.1667, 0.0613], ["Ga", 0.0, 0.5, 0.0984], ["Ga", 0.1667, 0.8333, 0.0984], ["Ga", 0.0, 0.0, 0.0984], ["Ga", 0.1667, 0.3333, 0.0984], ["Ga", 0.3333, 0.6667, 0.0984], ["Ga", 0.3333, 0.1667, 0.0984], ["Ga", 0.5, 0.5, 0.0984], ["Ga", 0.6667, 0.8333, 0.0984], ["Ga", 0.5, 0.0, 0.0984], ["Ga", 0.6667, 0.3333, 0.0984], ["Ga", 0.8333, 0.6667, 0.0984], ["Ga", 0.8333, 0.1667, 0.0984], ["N", 0.1667, 0.6667, 0.1105], ["N", 0.3333, 1.0, 0.1105], ["N", 0.1667, 0.1667, 0.1105], ["N", 0.3333, 0.5, 0.1105], ["N", 0.5, 0.8333, 0.1105], ["N", 0.5, 0.3333, 0.1105], ["N", 0.6667, 0.6667, 0.1105], ["N", 0.8333, 1.0, 0.1105], ["N", 0.6667, 0.1667, 0.1105], ["N", 0.8333, 0.5, 0.1105], ["N", 0.0, 0.8333, 0.1105], ["N", 1.0, 0.3333, 0.1105], ["Ga", 0.1667, 0.6667, 0.1476], ["Ga", 0.3333, 1.0, 0.1476], ["Ga", 0.1667, 0.1667, 0.1476], ["Ga", 0.3333, 0.5, 0.1476], ["Ga", 0.5, 0.8333, 0.1476], ["Ga", 0.5, 0.3333, 0.1476], ["Ga", 0.6667, 0.6667, 0.1476], ["Ga", 0.8333, 1.0, 0.1476], ["Ga", 0.6667, 0.1667, 0.1476], ["Ga", 0.8333, 0.5, 0.1476], ["Ga", 0.0, 0.8333, 0.1476], ["Ga", 1.0, 0.3333, 0.1476], ["N", 0.0, 0.5, 0.1597], ["N", 0.1667, 0.8333, 0.1597], ["N", 0.0, 0.0, 0.1597], ["N", 0.1667, 0.3333, 0.1597], ["N", 0.3333, 0.6667, 0.1597], ["N", 0.3333, 0.1667, 0.1597], ["N", 0.5, 0.5, 0.1597], ["N", 0.6667, 0.8333, 0.1597], ["N", 0.5, 0.0, 0.1597], ["N", 0.6667, 0.3333, 0.1597], ["N", 0.8333, 0.6667, 0.1597], ["N", 0.8333, 0.1667, 0.1597], ["Ga", 0.0, 0.5, 0.1968], ["Ga", 0.1667, 0.8333, 0.1968], ["Ga", 0.0, 0.0, 0.1968], ["Ga", 0.1667, 0.3333, 0.1968], ["Ga", 0.3333, 0.6667, 0.1968], ["Ga", 0.3333, 0.1667, 0.1968], ["Ga", 0.5, 0.5, 0.1968], ["Ga", 0.6667, 0.8333, 0.1968], ["Ga", 0.5, 0.0, 0.1968], ["Ga", 0.6667, 0.3333, 0.1968], ["Ga", 0.8333, 0.6667, 0.1968], ["Ga", 0.8333, 0.1667, 0.1968], ["N", 0.1667, 0.6667, 0.2089], ["N", 0.3333, 1.0, 0.2089], ["N", 0.1667, 0.1667, 0.2089], ["N", 0.3333, 0.5, 0.2089], ["N", 0.5, 0.8333, 0.2089], ["N", 0.5, 0.3333, 0.2089], ["N", 0.6667, 0.6667, 0.2089], ["N", 0.8333, 1.0, 0.2089], ["N", 0.6667, 0.1667, 0.2089], ["N", 0.8333, 0.5, 0.2089], ["N", 0.0, 0.8333, 0.2089], ["N", 1.0, 0.3333, 0.2089], ["H", 0.3333, 1.0, 0.2283], ["H", 0.1667, 0.1667, 0.2283], ["H", 0.3333, 0.5, 0.2283], ["H", 0.5, 0.8333, 0.2283], ["H", 0.6667, 0.6667, 0.2283], ["H", 0.6667, 0.1667, 0.2283], ["H", 0.8333, 0.5, 0.2283], ["H", 0.0, 0.8333, 0.2283], ["H", 1.0, 0.3333, 0.2283], ["O", 0.6079, 0.9011, 0.6227], ["O", 0.4489, 0.9134, 0.861], ["O", 0.3741, 0.7584, 0.5658], ["O", 0.9319, 0.2206, 0.6227], ["O", 0.4726, 0.3109, 0.6783], ["Sr", 0.1559, 0.9866, 0.5907], ["O", 0.8351, 0.9685, 0.7209], ["Sr", 0.9462, 0.2228, 0.7123], ["O", 0.8068, 0.1066, 0.7892], ["O", 0.0179, 0.2134, 0.9076], ["O", 0.5983, 0.2105, 0.6228], ["O", 0.5338, 0.0179, 0.7395], ["O", 0.1102, 0.282, 0.6751], ["Sr", 0.5838, 0.8689, 0.7099], ["O", 0.6913, 0.4095, 0.5673], ["O", 0.5291, 0.7033, 0.7438], ["Sr", 0.3409, 0.0286, 0.8363], ["Sr", 0.4915, 0.9828, 0.5884], ["Sr", 0.0866, 0.9502, 0.9407], ["O", 0.9957, 0.3869, 0.744], ["O", 0.2383, 0.5418, 0.6302], ["O", 0.4784, 0.9896, 0.6777], ["N", 0.1291, 0.6247, 0.9034], ["Sr", 0.3775, 0.8906, 0.778], ["O", 0.0619, 0.7855, 0.6924], ["Sr", 0.5459, 0.5367, 0.7146], ["O", 0.8774, 0.8051, 0.7753], ["Sr", 0.5023, 0.2426, 0.9461], ["Sr", 0.0558, 0.6694, 0.7843], ["Sr", 0.2872, 0.9024, 0.7135], ["Sr", 0.804, 0.7109, 0.8218], ["O", 0.2735, 0.8811, 0.6226], ["O", 0.9267, 0.5324, 0.6258], ["N", 0.8315, 0.3271, 0.6827], ["O", 0.1951, 0.0444, 0.7307], ["O", 0.5948, 0.0971, 0.9292], ["Sr", 0.1371, 0.3158, 0.5887], ["Sr", 0.6832, 0.2202, 0.7706], ["Sr", 0.1758, 0.6584, 0.5929], ["O", 0.2612, 0.2172, 0.6216], ["O", 0.3019, 0.4694, 0.8651], ["Sr", 0.6861, 0.7513, 0.6417], ["N", 0.1976, 0.2568, 0.7944], ["La", 0.3156, 0.2149, 0.7636], ["Sr", 0.007, 0.7462, 0.88], ["O", 0.5115, 0.7267, 0.9108], ["O", 0.4862, 0.2647, 0.8651], ["O", 0.8243, 0.4644, 0.7928], ["Sr", 0.6965, 0.1049, 0.6492], ["Sr", 0.0472, 0.7639, 0.6471], ["Sr", 0.7308, 0.9042, 0.7649], ["O", 0.0311, 0.0838, 0.5669], ["Sr", 0.3961, 0.7783, 0.6481], ["Sr", 0.2583, 0.2159, 0.8816], ["Sr", 0.8263, 0.1245, 0.9429], ["Sr", 0.8066, 0.9596, 0.5891], ["O", 0.4929, 0.4608, 0.9614], ["Sr", 0.9603, 0.5477, 0.7167], ["Sr", 0.5836, 0.1288, 0.8849], ["O", 0.808, 0.5797, 0.8576], ["O", 0.2276, 0.5943, 0.7932], ["La", 0.9569, 0.8496, 0.7291], ["N", 0.8297, 0.3169, 0.9751], ["O", 0.7942, 0.2278, 0.8588], ["N", 0.9269, 0.8646, 0.6237], ["O", 0.0765, 0.7738, 0.5669], ["O", 0.1801, 0.7258, 0.7435], ["O", 0.0303, 0.4523, 0.5682], ["O", 0.5745, 0.532, 0.8187], ["O", 0.5138, 0.6733, 0.6769], ["Sr", 0.2113, 0.3242, 0.9417], ["O", 0.115, 0.0011, 0.8594], ["Sr", 0.0207, 0.3801, 0.8795], ["Sr", 0.5894, 0.2182, 0.7084], ["O", 0.8994, 0.8283, 0.9097], ["Sr", 0.6901, 0.6987, 0.9382], ["La", 0.0621, 0.6116, 0.9459], ["O", 0.3322, 0.3886, 0.5589], ["Sr", 0.6984, 0.4213, 0.6504], ["N", 0.2242, 0.835, 0.9617], ["La", 0.0224, 0.4099, 0.6511], ["Sr", 0.0421, 0.0187, 0.8116], ["Sr", 0.3777, 0.4438, 0.6485], ["Sr", 0.7045, 0.361, 0.8326], ["Sr", 0.6848, 0.5429, 0.7701], ["O", 0.5307, 0.1022, 0.8055], ["O", 0.6696, 0.8756, 0.9629], ["Sr", 0.2516, 0.2213, 0.6999], ["O", 0.7701, 0.7724, 0.5589], ["Sr", 0.8126, 0.3173, 0.5919], ["O", 0.7402, 0.108, 0.5663], ["Sr", 0.5662, 0.5121, 0.8654], ["Sr", 0.0392, 0.1014, 0.6426], ["Sr", 0.8314, 0.6447, 0.5914], ["La", 0.3544, 0.6949, 0.8819], ["Sr", 0.0146, 0.3271, 0.7871], ["O", 0.0236, 0.0955, 0.9654], ["Sr", 0.2677, 0.5541, 0.7492], ["Sr", 0.3357, 0.4823, 0.8172], ["O", 0.1948, 0.9131, 0.7999], ["N", 0.171, 0.492, 0.9735], ["Sr", 0.4603, 0.8598, 0.9433], ["O", 0.8808, 0.6749, 0.9619], ["O", 0.3744, 0.118, 0.5669], ["O", 0.2941, 0.1761, 0.9253], ["O", 0.8092, 0.9079, 0.8381], ["O", 0.3116, 0.3698, 0.733], ["Sr", 0.477, 0.339, 0.5902], ["Sr", 0.3859, 0.1054, 0.6457], ["Sr", 0.6841, 0.0282, 0.8295], ["O", 0.7915, 0.6165, 0.7272], ["O", 0.5494, 0.3223, 0.7483], ["O", 0.6007, 0.5277, 0.6234], ["Sr", 0.9003, 0.9884, 0.8795]]}, "structure_after_r2scan": {"lattice_angstrom": [[9.567, 5.524, 0.0], [-9.567, 5.524, 0.0], [0.0, 0.0, 52.785]], "sites_fractional": [["Ga", 0.0051, 0.4915, 0.5343], ["Ga", 0.1471, 0.8173, 0.5336], ["Ga", 0.004, 0.0139, 0.5335], ["Ga", 0.1832, 0.3369, 0.5301], ["Ga", 0.3394, 0.6827, 0.5334], ["Ga", 0.3381, 0.1559, 0.5339], ["Ga", 0.4729, 0.4828, 0.5308], ["Ga", 0.6768, 0.8208, 0.5309], ["Ga", 0.5015, 0.0009, 0.5252], ["Ga", 0.6702, 0.3496, 0.5335], ["Ga", 0.8262, 0.6788, 0.5309], ["Ga", 0.819, 0.1557, 0.5337], ["N", 0.1639, 0.6625, 0.5204], ["N", 0.3243, 0.9845, 0.5195], ["N", 0.1771, 0.1671, 0.5195], ["N", 0.3292, 0.5139, 0.5177], ["N", 0.5138, 0.8378, 0.5194], ["N", 0.4962, 0.3283, 0.5201], ["N", 0.6481, 0.6459, 0.5178], ["N", 0.8319, 0.9983, 0.5199], ["N", 0.6654, 0.1771, 0.5195], ["N", 0.8428, 0.5109, 0.5213], ["N", 0.9962, 0.842, 0.5196], ["N", 0.9985, 0.3205, 0.5211], ["Ga", 0.1661, 0.6658, 0.4834], ["Ga", 0.3297, 0.998, 0.4823], ["Ga", 0.1679, 0.166, 0.4827], ["Ga", 0.3331, 0.5025, 0.4816], ["Ga", 0.5014, 0.8315, 0.482], ["Ga", 0.4997, 0.3324, 0.4829], ["Ga", 0.6641, 0.6635, 0.4815], ["Ga", 0.834, 0.0005, 0.4828], ["Ga", 0.6687, 0.1703, 0.4822], ["Ga", 0.8357, 0.5021, 0.4835], ["Ga", 0.0001, 0.8352, 0.4828], ["Ga", 0.9998, 0.3317, 0.4834], ["N", 0.0, 0.5, 0.4702], ["N", 0.1667, 0.8333, 0.4702], ["N", 0.0, 0.0, 0.4702], ["N", 0.1667, 0.3333, 0.4702], ["N", 0.3333, 0.6667, 0.4702], ["N", 0.3333, 0.1667, 0.4702], ["N", 0.5, 0.5, 0.4702], ["N", 0.6667, 0.8333, 0.4702], ["N", 0.5, 0.0, 0.4702], ["N", 0.6667, 0.3333, 0.4702], ["N", 0.8333, 0.6667, 0.4702], ["N", 0.8333, 0.1667, 0.4702], ["Ga", 0.0, 0.5, 0.4331], ["Ga", 0.1667, 0.8333, 0.4331], ["Ga", 0.0, 0.0, 0.4331], ["Ga", 0.1667, 0.3333, 0.4331], ["Ga", 0.3333, 0.6667, 0.4331], ["Ga", 0.3333, 0.1667, 0.4331], ["Ga", 0.5, 0.5, 0.4331], ["Ga", 0.6667, 0.8333, 0.4331], ["Ga", 0.5, 0.0, 0.4331], ["Ga", 0.6667, 0.3333, 0.4331], ["Ga", 0.8333, 0.6667, 0.4331], ["Ga", 0.8333, 0.1667, 0.4331], ["N", 0.1667, 0.6667, 0.421], ["N", 0.3333, 1.0, 0.421], ["N", 0.1667, 0.1667, 0.421], ["N", 0.3333, 0.5, 0.421], ["N", 0.5, 0.8333, 0.421], ["N", 0.5, 0.3333, 0.421], ["N", 0.6667, 0.6667, 0.421], ["N", 0.8333, 1.0, 0.421], ["N", 0.6667, 0.1667, 0.421], ["N", 0.8333, 0.5, 0.421], ["N", 0.0, 0.8333, 0.421], ["N", 1.0, 0.3333, 0.421], ["Ga", 0.1667, 0.6667, 0.3839], ["Ga", 0.3333, 1.0, 0.3839], ["Ga", 0.1667, 0.1667, 0.3839], ["Ga", 0.3333, 0.5, 0.3839], ["Ga", 0.5, 0.8333, 0.3839], ["Ga", 0.5, 0.3333, 0.3839], ["Ga", 0.6667, 0.6667, 0.3839], ["Ga", 0.8333, 1.0, 0.3839], ["Ga", 0.6667, 0.1667, 0.3839], ["Ga", 0.8333, 0.5, 0.3839], ["Ga", 0.0, 0.8333, 0.3839], ["Ga", 1.0, 0.3333, 0.3839], ["N", 0.0, 0.5, 0.3718], ["N", 0.1667, 0.8333, 0.3718], ["N", 0.0, 0.0, 0.3718], ["N", 0.1667, 0.3333, 0.3718], ["N", 0.3333, 0.6667, 0.3718], ["N", 0.3333, 0.1667, 0.3718], ["N", 0.5, 0.5, 0.3718], ["N", 0.6667, 0.8333, 0.3718], ["N", 0.5, 0.0, 0.3718], ["N", 0.6667, 0.3333, 0.3718], ["N", 0.8333, 0.6667, 0.3718], ["N", 0.8333, 0.1667, 0.3718], ["Ga", 0.0, 0.5, 0.3347], ["Ga", 0.1667, 0.8333, 0.3347], ["Ga", 0.0, 0.0, 0.3347], ["Ga", 0.1667, 0.3333, 0.3347], ["Ga", 0.3333, 0.6667, 0.3347], ["Ga", 0.3333, 0.1667, 0.3347], ["Ga", 0.5, 0.5, 0.3347], ["Ga", 0.6667, 0.8333, 0.3347], ["Ga", 0.5, 0.0, 0.3347], ["Ga", 0.6667, 0.3333, 0.3347], ["Ga", 0.8333, 0.6667, 0.3347], ["Ga", 0.8333, 0.1667, 0.3347], ["N", 0.1667, 0.6667, 0.3226], ["N", 0.3333, 1.0, 0.3226], ["N", 0.1667, 0.1667, 0.3226], ["N", 0.3333, 0.5, 0.3226], ["N", 0.5, 0.8333, 0.3226], ["N", 0.5, 0.3333, 0.3226], ["N", 0.6667, 0.6667, 0.3226], ["N", 0.8333, 1.0, 0.3226], ["N", 0.6667, 0.1667, 0.3226], ["N", 0.8333, 0.5, 0.3226], ["N", 0.0, 0.8333, 0.3226], ["N", 1.0, 0.3333, 0.3226], ["H", 0.3333, 1.0, 0.3033], ["H", 0.1667, 0.1667, 0.3033], ["H", 0.3333, 0.5, 0.3033], ["H", 0.5, 0.8333, 0.3033], ["H", 0.6667, 0.6667, 0.3033], ["H", 0.6667, 0.1667, 0.3033], ["H", 0.8333, 0.5, 0.3033], ["H", 0.0, 0.8333, 0.3033], ["H", 1.0, 0.3333, 0.3033], ["Ga", 0.9977, 0.4773, 0.9981], ["Ga", 0.1704, 0.831, 0.9958], ["Ga", 0.0025, 0.0186, 0.9977], ["Ga", 0.1702, 0.3532, 0.0006], ["Ga", 0.3046, 0.6388, 0.9983], ["Ga", 0.3375, 0.1724, 0.0074], ["Ga", 0.5054, 0.4973, 0.996], ["Ga", 0.6676, 0.8388, 0.997], ["Ga", 0.4941, 0.9928, 0.0071], ["Ga", 0.698, 0.335, 0.9989], ["Ga", 0.8459, 0.6722, 0.9965], ["Ga", 0.833, 0.1809, 0.001], ["N", 0.1582, 0.665, 0.0124], ["N", 0.3299, 1.0, 0.0126], ["N", 0.1735, 0.1799, 0.0117], ["N", 0.3477, 0.5015, 0.013], ["N", 0.4884, 0.8208, 0.0097], ["N", 0.5155, 0.3338, 0.0099], ["N", 0.6722, 0.6703, 0.0087], ["N", 0.8307, 0.0064, 0.0109], ["N", 0.6587, 0.1577, 0.0145], ["N", 0.8427, 0.5088, 0.0123], ["N", 0.0076, 0.8481, 0.0093], ["N", 0.0019, 0.3265, 0.0157], ["Ga", 0.1647, 0.6661, 0.0485], ["Ga", 0.3304, 0.9974, 0.0504], ["Ga", 0.1642, 0.1684, 0.0494], ["Ga", 0.3357, 0.5004, 0.0491], ["Ga", 0.4983, 0.8278, 0.0487], ["Ga", 0.5057, 0.3373, 0.0488], ["Ga", 0.6683, 0.667, 0.047], ["Ga", 0.8329, 0.001, 0.0482], ["Ga", 0.6674, 0.1675, 0.0507], ["Ga", 0.8363, 0.5031, 0.0485], ["Ga", 0.001, 0.835, 0.0471], ["Ga", 0.0005, 0.3339, 0.0508], ["N", 0.0, 0.5, 0.0613], ["N", 0.1667, 0.8333, 0.0613], ["N", 0.0, 0.0, 0.0613], ["N", 0.1667, 0.3333, 0.0613], ["N", 0.3333, 0.6667, 0.0613], ["N", 0.3333, 0.1667, 0.0613], ["N", 0.5, 0.5, 0.0613], ["N", 0.6667, 0.8333, 0.0613], ["N", 0.5, 0.0, 0.0613], ["N", 0.6667, 0.3333, 0.0613], ["N", 0.8333, 0.6667, 0.0613], ["N", 0.8333, 0.1667, 0.0613], ["Ga", 0.0, 0.5, 0.0984], ["Ga", 0.1667, 0.8333, 0.0984], ["Ga", 0.0, 0.0, 0.0984], ["Ga", 0.1667, 0.3333, 0.0984], ["Ga", 0.3333, 0.6667, 0.0984], ["Ga", 0.3333, 0.1667, 0.0984], ["Ga", 0.5, 0.5, 0.0984], ["Ga", 0.6667, 0.8333, 0.0984], ["Ga", 0.5, 0.0, 0.0984], ["Ga", 0.6667, 0.3333, 0.0984], ["Ga", 0.8333, 0.6667, 0.0984], ["Ga", 0.8333, 0.1667, 0.0984], ["N", 0.1667, 0.6667, 0.1105], ["N", 0.3333, 1.0, 0.1105], ["N", 0.1667, 0.1667, 0.1105], ["N", 0.3333, 0.5, 0.1105], ["N", 0.5, 0.8333, 0.1105], ["N", 0.5, 0.3333, 0.1105], ["N", 0.6667, 0.6667, 0.1105], ["N", 0.8333, 1.0, 0.1105], ["N", 0.6667, 0.1667, 0.1105], ["N", 0.8333, 0.5, 0.1105], ["N", 0.0, 0.8333, 0.1105], ["N", 1.0, 0.3333, 0.1105], ["Ga", 0.1667, 0.6667, 0.1476], ["Ga", 0.3333, 1.0, 0.1476], ["Ga", 0.1667, 0.1667, 0.1476], ["Ga", 0.3333, 0.5, 0.1476], ["Ga", 0.5, 0.8333, 0.1476], ["Ga", 0.5, 0.3333, 0.1476], ["Ga", 0.6667, 0.6667, 0.1476], ["Ga", 0.8333, 1.0, 0.1476], ["Ga", 0.6667, 0.1667, 0.1476], ["Ga", 0.8333, 0.5, 0.1476], ["Ga", 0.0, 0.8333, 0.1476], ["Ga", 1.0, 0.3333, 0.1476], ["N", 0.0, 0.5, 0.1597], ["N", 0.1667, 0.8333, 0.1597], ["N", 0.0, 0.0, 0.1597], ["N", 0.1667, 0.3333, 0.1597], ["N", 0.3333, 0.6667, 0.1597], ["N", 0.3333, 0.1667, 0.1597], ["N", 0.5, 0.5, 0.1597], ["N", 0.6667, 0.8333, 0.1597], ["N", 0.5, 0.0, 0.1597], ["N", 0.6667, 0.3333, 0.1597], ["N", 0.8333, 0.6667, 0.1597], ["N", 0.8333, 0.1667, 0.1597], ["Ga", 0.0, 0.5, 0.1968], ["Ga", 0.1667, 0.8333, 0.1968], ["Ga", 0.0, 0.0, 0.1968], ["Ga", 0.1667, 0.3333, 0.1968], ["Ga", 0.3333, 0.6667, 0.1968], ["Ga", 0.3333, 0.1667, 0.1968], ["Ga", 0.5, 0.5, 0.1968], ["Ga", 0.6667, 0.8333, 0.1968], ["Ga", 0.5, 0.0, 0.1968], ["Ga", 0.6667, 0.3333, 0.1968], ["Ga", 0.8333, 0.6667, 0.1968], ["Ga", 0.8333, 0.1667, 0.1968], ["N", 0.1667, 0.6667, 0.2089], ["N", 0.3333, 1.0, 0.2089], ["N", 0.1667, 0.1667, 0.2089], ["N", 0.3333, 0.5, 0.2089], ["N", 0.5, 0.8333, 0.2089], ["N", 0.5, 0.3333, 0.2089], ["N", 0.6667, 0.6667, 0.2089], ["N", 0.8333, 1.0, 0.2089], ["N", 0.6667, 0.1667, 0.2089], ["N", 0.8333, 0.5, 0.2089], ["N", 0.0, 0.8333, 0.2089], ["N", 1.0, 0.3333, 0.2089], ["H", 0.3333, 1.0, 0.2283], ["H", 0.1667, 0.1667, 0.2283], ["H", 0.3333, 0.5, 0.2283], ["H", 0.5, 0.8333, 0.2283], ["H", 0.6667, 0.6667, 0.2283], ["H", 0.6667, 0.1667, 0.2283], ["H", 0.8333, 0.5, 0.2283], ["H", 0.0, 0.8333, 0.2283], ["H", 1.0, 0.3333, 0.2283], ["O", 0.6012, 0.8939, 0.6227], ["O", 0.4372, 0.9056, 0.8613], ["O", 0.3694, 0.7539, 0.5657], ["O", 0.9244, 0.2124, 0.6224], ["O", 0.4639, 0.2995, 0.6775], ["Sr", 0.1507, 0.9821, 0.5905], ["O", 0.8189, 0.9584, 0.7207], ["Sr", 0.9468, 0.2157, 0.7128], ["O", 0.7846, 0.0942, 0.7884], ["O", 0.0131, 0.2052, 0.9068], ["O", 0.5923, 0.2025, 0.6225], ["O", 0.5111, 0.0014, 0.739], ["O", 0.1085, 0.2743, 0.6739], ["Sr", 0.5689, 0.8578, 0.7097], ["O", 0.6876, 0.4047, 0.5672], ["O", 0.5131, 0.6884, 0.7429], ["Sr", 0.3245, 0.0174, 0.8365], ["Sr", 0.4866, 0.9771, 0.5888], ["Sr", 0.0821, 0.9475, 0.9395], ["O", 0.9829, 0.3789, 0.7438], ["O", 0.2302, 0.5299, 0.6287], ["O", 0.4685, 0.9793, 0.6769], ["N", 0.1168, 0.6158, 0.9029], ["Sr", 0.3548, 0.8751, 0.7786], ["O", 0.0488, 0.7727, 0.6915], ["Sr", 0.5273, 0.5212, 0.7144], ["O", 0.8592, 0.7864, 0.7745], ["Sr", 0.4979, 0.2356, 0.9461], ["Sr", 0.0353, 0.6606, 0.7837], ["Sr", 0.2721, 0.8906, 0.714], ["Sr", 0.7882, 0.7022, 0.821], ["O", 0.2686, 0.8743, 0.6218], ["O", 0.9188, 0.524, 0.6252], ["N", 0.8237, 0.3146, 0.682], ["O", 0.1754, 0.0283, 0.7303], ["O", 0.59, 0.0906, 0.9293], ["Sr", 0.1379, 0.316, 0.5894], ["Sr", 0.6562, 0.2014, 0.7703], ["Sr", 0.1703, 0.653, 0.5927], ["O", 0.2548, 0.2091, 0.6209], ["O", 0.2895, 0.4603, 0.8646], ["Sr", 0.6791, 0.7428, 0.6417], ["N", 0.1777, 0.2512, 0.7937], ["La", 0.293, 0.2039, 0.763], ["Sr", 0.9921, 0.7353, 0.8794], ["O", 0.4983, 0.7134, 0.9108], ["O", 0.4718, 0.2554, 0.8643], ["O", 0.8081, 0.4459, 0.792], ["Sr", 0.6904, 0.0967, 0.6496], ["Sr", 0.04, 0.7551, 0.6463], ["Sr", 0.7131, 0.8889, 0.7649], ["O", 0.0283, 0.0822, 0.5668], ["Sr", 0.3881, 0.7685, 0.6475], ["Sr", 0.2444, 0.2091, 0.8813], ["Sr", 0.8229, 0.1196, 0.9425], ["Sr", 0.8034, 0.957, 0.5894], ["O", 0.486, 0.4551, 0.9618], ["Sr", 0.9455, 0.5355, 0.7164], ["Sr", 0.5694, 0.1215, 0.8848], ["O", 0.7909, 0.5709, 0.8567], ["O", 0.22, 0.5994, 0.7929], ["La", 0.9376, 0.8353, 0.7286], ["N", 0.8282, 0.3146, 0.9747], ["O", 0.7788, 0.2187, 0.8584], ["N", 0.9207, 0.8571, 0.623], ["O", 0.0742, 0.7705, 0.5664], ["O", 0.1594, 0.7121, 0.7431], ["O", 0.0251, 0.4485, 0.5679], ["O", 0.5592, 0.5191, 0.8171], ["O", 0.5017, 0.6628, 0.6758], ["Sr", 0.2095, 0.3252, 0.9411], ["O", 0.1008, 0.9921, 0.8592], ["Sr", 0.0064, 0.3701, 0.879], ["Sr", 0.5789, 0.2064, 0.7081], ["O", 0.8902, 0.8207, 0.9093], ["Sr", 0.6833, 0.6918, 0.938], ["La", 0.0537, 0.6076, 0.9453], ["O", 0.3314, 0.3864, 0.5589], ["Sr", 0.6925, 0.4133, 0.6506], ["N", 0.2178, 0.8318, 0.9613], ["La", 0.0159, 0.4019, 0.6512], ["Sr", 0.0298, 0.0126, 0.8119], ["Sr", 0.3686, 0.4334, 0.6486], ["Sr", 0.6857, 0.3493, 0.8321], ["Sr", 0.6682, 0.527, 0.7697], ["O", 0.5116, 0.0894, 0.8057], ["O", 0.6654, 0.8704, 0.9628], ["Sr", 0.242, 0.2051, 0.6993], ["O", 0.7688, 0.7714, 0.5591], ["Sr", 0.8081, 0.3119, 0.592], ["O", 0.7355, 0.1031, 0.5659], ["Sr", 0.5489, 0.5021, 0.8643], ["Sr", 0.0324, 0.0939, 0.6422], ["Sr", 0.8248, 0.6393, 0.5915], ["La", 0.3426, 0.6864, 0.8814], ["Sr", 0.9882, 0.3177, 0.7871], ["O", 0.0216, 0.0915, 0.9652], ["Sr", 0.2509, 0.5428, 0.7497], ["Sr", 0.3197, 0.4747, 0.8166], ["O", 0.175, 0.9023, 0.8], ["N", 0.1686, 0.49, 0.9738], ["Sr", 0.4539, 0.8509, 0.9429], ["O", 0.8729, 0.6707, 0.962], ["O", 0.3702, 0.114, 0.5667], ["O", 0.2918, 0.1749, 0.9249], ["O", 0.7973, 0.9013, 0.8372], ["O", 0.2851, 0.3547, 0.7316], ["Sr", 0.473, 0.3324, 0.5904], ["Sr", 0.3799, 0.0967, 0.6455], ["Sr", 0.6672, 0.0178, 0.8294], ["O", 0.773, 0.6009, 0.7259], ["O", 0.5293, 0.3102, 0.7467], ["O", 0.5953, 0.5193, 0.6235], ["Sr", 0.8878, 0.979, 0.8789]]}, "definitions": "The barrier for holes is the channel's valence edge less the insulator's, and that for electrons is the insulator's conduction edge less the channel's. By our own rule, the glass's valence edge passes over one filled level for every 20 anions, which in oxides usually puts it 0.2 to 0.7 eV under the highest, and with nitrogen can put it further. Its conduction edge passes over up to as many empty levels that are spread over fewer than ten atoms.", "notes_on_the_results": {"known_limit": "Against 12 measured cases on GaN and SiC, ten of this method's conduction edges were within about 0.8 eV, as often high as low. MgO's was about 3 eV too low, and that of an oxide of Al and Ti 1.5 eV too high. So a change in the barrier for electrons between insulators was no better than predicting none. "}, "run_times": ["r²SCAN and HSE06 on the channel's crystal (4 atoms): 11 s on 16 vCPUs (Intel Xeon).", "melt, quench and vibrations of the glass with PET-MAD, 6 runs (100 atoms): 1,934 to 2,288 s each on 4 vCPUs (AMD EPYC).", "r²SCAN relaxation of the glass in the DFT code, 5 runs (100 atoms): 324 to 1,024 s each on 16 vCPUs (Intel Xeon).", "levels of the glass in the DFT code, once with HSE06 and twice with dielectric-dependent PBE0, 5 runs (100 atoms): 386 to 918 s each on 16 vCPUs (AMD EPYC, Intel Xeon).", "r²SCAN relaxation of the glass in the DFT code, with no result: 416 s on 16 vCPUs (Intel Xeon).", "melt and quench of the insulator on the channel with PET-MAD, 10 runs (282 atoms): 1,348 to 2,188 s each on 16 vCPUs (AMD EPYC).", "r²SCAN relaxation of the stack in the DFT code, 10 runs (372 atoms): 575 to 3,133 s each on 16 vCPUs (Intel Xeon)."]}